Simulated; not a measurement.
{"formula": "SnSeS", "space_group": "Pmn2_1", "property": "spin–orbit splittings at the band edges", "method": {"name": "r²SCAN with spin–orbit coupling", "program": "dft", "known_error": "In our tests on 11 semiconductors with no atom heavier than tellurium, r²SCAN's split-off energies were typically 5% under the measured ones (in Carrier and Wei, arXiv:cond-mat/0403409), while its gaps are usually too narrow, and its spin splittings have had only one test against measurement (Sakano et al., arXiv:1205.3005)."}, "notes": ["The bands, and so the gap, were made self-consistent with spin–orbit coupling, with no atom moved.", "Coordinates of k are in the reciprocal axes of the conventional cell."], "caution": "The crystal's structure or ground state is in some doubt; see the notes after the results.", "structure": {"cell": {"a": 3.747, "b": 6.474, "c": 12.253}, "sites": [["Sn", "2a", 0, 0.0751, 0.0003], ["Sn", "2a", 0, 0.4183, 0.5], ["Se", "2a", 0, 0.4114, 0.1304], ["Se", "2a", 0, 0.7552, 0.3696], ["S", "2a", 0, 0.0884, 0.6178], ["S", "2a", 0, 0.7459, 0.8824]], "relaxed_in": "r²SCAN+rVV10", "starting_structure": "a calculated one from the Open Quantum Materials Database"}, "values": {"r²SCAN_gap_without_the_coupling_eV": 0.98, "r²SCAN_gap_with_the_coupling_eV": 0.96, "valence_top_at": "near k = (0, 0.42, 0)", "conduction_bottom_at": "Γ", "valence_spin_splitting_meV": 11, "valence_spin_splitting_coefficient_α_eV_Å": 0.19, "conduction_spin_splitting_meV": 0, "conduction_spin_splitting_coefficient_α_eV_Å": 0.06}, "measured": ["Measured on SnSSe (alloy, P-3m1): band gap 1.59 eV (nanostructure, diffuse reflectance)."], "ground_state": {"method": "r²SCAN+rVV10", "program": "dft", "energy_above_hull_meV_per_atom": 5, "magnetic_order": "none"}, "notes_on_the_results": {"notes": ["Without the coupling, neither edge is a threefold level that lies clear of the other bands, so no split-off energy is given.", "Spins at the valence edge: the band's two branches lie 11 meV apart. The edge lies 0.081 Å⁻¹ from the zone-boundary point k = (0, 0.5, 0), where time reversal makes them meet, and 3.4 meV higher than the band there. Near that point they part by 2αk, with a linear coefficient α of 0.19 eV Å along [1 0 0], 0.08 along [0 1 0], and next to nothing at right angles to both. The edge's offset is partly in a direction with less splitting, and parts the levels only as 0.032 Å⁻¹ would at the largest α. The spins mix Rashba's pattern with Dresselhaus's. Their component along any one axis makes up at most 87% of their squared length, with each direction of k weighted by its splitting squared. Rashba's pattern makes up 84% of the spins' squared length, with the same weights.", "Spins at the conduction edge: the band's two branches lie within 1 meV of each other. Near Γ they part by 2αk, with a linear coefficient α of 0.06 eV Å along [0 1 0], under 0.05 along [1 0 0], and next to nothing at right angles to both. The spins circle round the point at right angles to k, in Rashba's pattern. Their component along any one axis makes up at most 80% of their squared length, with each direction of k weighted by its splitting squared. Rashba's pattern makes up 90% of the spins' squared length, with the same weights.", "The remaining notes are on the crystal's structure and ground state.", "At its size, the gap in r²SCAN+rVV10 is typically 20 to 40% too narrow, by our tests, and can be under half the real one."]}, "run_times": {"this_property": ["r²SCAN single point, 2 runs (12 atoms): 21 s (30 k-points) and 45 s (150 k-points) on 4 vCPUs (Intel Xeon).", "r²SCAN single point with band energies (12 atoms, 80 k-points, bands at 99 k-points): 19 s on 16 vCPUs (Intel Xeon).", "r²SCAN single point with band energies (12 atoms, 80 k-points, bands at 12 k-points): 31 s on 4 vCPUs (Intel Xeon).", "r²SCAN+SOC single point with band energies (12 atoms, 60 k-points, with a search for the band edges over many further k-points): 2.1 min on 16 vCPUs (Intel Xeon).", "Together these used 45 vCPU-minutes."]}}